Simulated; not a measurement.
{"subject": "Segregation of Si in place of Hf, at charge 0, to the (011) twin boundary of HfO2 (monoclinic)", "series": ["Guests in place of Hf at the (011) twin boundary of HfO2 (monoclinic), in which the guest or its charge changes", "Si in place of Hf, at charge 0, at the grain boundaries of HfO2 (monoclinic), in which the boundary changes"], "method": "Plane-wave PAW r²SCAN, at a cutoff of 540 eV, with no spin–orbit coupling, zero-point energy or entropy. The periodic cell has 324 sites and one guest for every 1.13 nm² of the boundary, 9.5 Å from its images. Its size is fixed, and its second boundary is 17.1 Å away. The learned potential PET-MAD proposed forms at the boundary from 51 starts. r²SCAN relaxed 7 of those forms, mostly the likeliest to be lowest, and then 3 distortions of its lowest. The perfect crystal, in a cell of 240 sites, was searched likewise. Throughout, the perfect crystal included, the guest replaces one Hf atom. It may prefer another sort of site, which isn't compared here. A guest beside a vacancy wasn't tried, and a large one may lie lower there. Relaxations ran to 0.015 eV/Å, looser than the program's default, on 2 k-points with a Gaussian smearing of 0.01 eV. Each energy is a single point, with a search for lower electronic states, extrapolated to no smearing. The other cells' meshes are about as dense. The other methods are such single points on r²SCAN's lowest structures, scaled to their own volume of HfO2: HSE06 (510 eV, lengths × 1), DD-PBE0 (510 eV, lengths × 1.001) and PBEsol (510 eV, lengths × 0.9974). DD-PBE0 is the dielectric-dependent hybrid, with 22.0% of exact exchange, from r²SCAN's ε∞ of the crystal. The hybrids' search is the program's lighter one, without its test of stability. Levels are one-electron energies, averaged over the k-points and counted from the perfect crystal's valence edge in the same method. Up to four near the gap are listed, if they lie in it or have a fifth of their weight near the guest. Neighbours are an element's atoms up to 1.25 times as far as its nearest. A segregation energy is a form's energy less that of the guest's lowest form in the perfect crystal, so a negative one means that the boundary binds it. Whether the guest would dissolve or precipitate isn't tested.", "known_errors": "In our tests on 5 cases in oxides, twice the area moved the lowest segregation energy by 0.07 eV on average (12% of the mean size, and at most 0.29 eV). Harder searches on other potentials found a form over 0.05 eV lower, in the bulk or at the boundary, in none of 12 random cases.", "lab_check": "Our segregation energies in oxides have no lab check, as we found no usable measurement.", "clean_boundary": {"method": "r²SCAN", "crystal": "monoclinic", "disorientation_deg": 89.54, "energy_J_m2": 0.725, "excess_volume_A": -0.14, "roomiest_hole_radius_A": 2.13, "roomiest_hole_radius_in_the_bulk_A": 2.03, "repeat_in_coincidence_cells": 1, "found_by": "A search of 1,266 trials on interatomic potentials, ranked by the learned PET-MAD, varied the grains' slide, the boundary's number of atoms and its repeat, at the crystal's composition. r²SCAN relaxed the lowest candidates, and this is the lowest of those that ended soundly, or the simplest that ties with it. Another form lies within 3% of its energy.", "electron's_potential_in_the_upper_grain_over_the_lower_eV": -0.46}, "gap_of_the_perfect_crystal_eV": {"r²SCAN": 4.59, "HSE06": 5.68, "DD-PBE0": 6.15, "PBEsol": 4.0}, "in_the_perfect_crystal": [{"form": "in place of Hf", "r²SCAN": {"site_without_the_guest": {"neighbours": "7 O at a mean 2.15 Å", "Voronoi_volume_A3": 9.2}, "guest_to_neighbours_A": {"O": [1.73, 1.75, 1.81, 1.83, 1.89]}, "guest_Voronoi_volume_A3": 6.8, "largest_move_of_the_host_A": 0.53, "guest_Bader_charge_e": 3.27, "levels": [{"eV": 0.05, "filling": 1.0, "share_on_the_guest": 0.0, "share_within_3.2_A": 0.44}]}, "HSE06": {"levels": [{"eV": 0.03, "filling": 1.0, "share_on_the_guest": 0.0, "share_within_3.2_A": 0.36}]}}], "at_the_boundary": [{"form": "in place of Hf, 0.4 Å from the plane", "such_places_per_nm2": 2.66, "r²SCAN": {"site_without_the_guest": {"neighbours": "7 O at a mean 2.16 Å", "Voronoi_volume_A3": 9.3}, "guest_off_that_site_A": 0.35, "guest_to_neighbours_A": {"O": [1.64, 1.64, 1.65, 1.67]}, "guest_Voronoi_volume_A3": 6.8, "largest_move_of_the_host_A": 0.98, "guest_Bader_charge_e": 3.32, "levels": [{"eV": 4.38, "filling": 0.0, "share_on_the_guest": 0.0, "share_within_3.2_A": 0.0}, {"eV": 4.45, "filling": 0.0, "share_on_the_guest": 0.0, "share_within_3.2_A": 0.0}], "segregation_energy_eV": -2.0}, "HSE06": {"levels": [{"eV": 5.46, "filling": 0.0, "share_on_the_guest": 0.0, "share_within_3.2_A": 0.0}, {"eV": 5.53, "filling": 0.0, "share_on_the_guest": 0.0, "share_within_3.2_A": 0.0}]}}, {"form": "in place of Hf, 0.3 Å from the plane (the roomiest site)", "such_places_per_nm2": 2.66, "r²SCAN": {"site_without_the_guest": {"neighbours": "6 O at a mean 2.12 Å", "Voronoi_volume_A3": 9.7}, "guest_off_that_site_A": 0.58, "guest_to_neighbours_A": {"O": [1.7, 1.73, 1.76, 1.76, 1.85]}, "guest_Voronoi_volume_A3": 7.0, "largest_move_of_the_host_A": 0.76, "guest_Bader_charge_e": 3.29, "levels": [{"eV": -0.17, "filling": 1.0, "share_on_the_guest": 0.01, "share_within_3.2_A": 0.63}, {"eV": 4.33, "filling": 0.0, "share_on_the_guest": 0.0, "share_within_3.2_A": 0.01}, {"eV": 4.39, "filling": 0.0, "share_on_the_guest": 0.0, "share_within_3.2_A": 0.04}, {"eV": 4.43, "filling": 0.0, "share_on_the_guest": 0.0, "share_within_3.2_A": 0.03}], "segregation_energy_eV": -1.53}}, {"form": "in place of Hf, 1.4 Å from the plane (the tightest site)", "such_places_per_nm2": 2.66, "r²SCAN": {"site_without_the_guest": {"neighbours": "7 O at a mean 2.15 Å", "Voronoi_volume_A3": 9.1}, "guest_off_that_site_A": 0.5, "guest_to_neighbours_A": {"O": [1.69, 1.74, 1.79, 1.81, 1.84]}, "guest_Voronoi_volume_A3": 7.1, "largest_move_of_the_host_A": 0.52, "guest_Bader_charge_e": 3.28, "levels": [{"eV": 4.31, "filling": 0.0, "share_on_the_guest": 0.0, "share_within_3.2_A": 0.04}, {"eV": 4.36, "filling": 0.0, "share_on_the_guest": 0.0, "share_within_3.2_A": 0.02}, {"eV": 4.41, "filling": 0.0, "share_on_the_guest": 0.0, "share_within_3.2_A": 0.01}, {"eV": 4.46, "filling": 0.0, "share_on_the_guest": 0.0, "share_within_3.2_A": 0.01}], "segregation_energy_eV": -0.49}}, {"form": "in place of Hf, 1.9 Å from the plane", "such_places_per_nm2": 2.66, "r²SCAN": {"site_without_the_guest": {"neighbours": "7 O at a mean 2.17 Å", "Voronoi_volume_A3": 9.5}, "guest_off_that_site_A": 0.84, "guest_to_neighbours_A": {"O": [1.63, 1.66, 1.66, 1.67]}, "guest_Voronoi_volume_A3": 7.7, "largest_move_of_the_host_A": 0.68, "guest_Bader_charge_e": 3.3, "levels": [{"eV": 4.27, "filling": 0.0, "share_on_the_guest": 0.0, "share_within_3.2_A": 0.03}, {"eV": 4.33, "filling": 0.0, "share_on_the_guest": 0.0, "share_within_3.2_A": 0.05}, {"eV": 4.37, "filling": 0.0, "share_on_the_guest": 0.0, "share_within_3.2_A": 0.03}, {"eV": 4.41, "filling": 0.0, "share_on_the_guest": 0.0, "share_within_3.2_A": 0.11}], "segregation_energy_eV": -0.46}}, {"form": "in place of Hf, 2.2 Å from the plane", "such_places_per_nm2": 2.66, "r²SCAN": {"site_without_the_guest": {"neighbours": "7 O at a mean 2.18 Å", "Voronoi_volume_A3": 9.2}, "guest_off_that_site_A": 0.5, "guest_to_neighbours_A": {"O": [1.68, 1.74, 1.77, 1.83, 1.89]}, "guest_Voronoi_volume_A3": 7.1, "largest_move_of_the_host_A": 0.75, "guest_Bader_charge_e": 3.29, "levels": [{"eV": 4.34, "filling": 0.0, "share_on_the_guest": 0.0, "share_within_3.2_A": 0.0}, {"eV": 4.41, "filling": 0.0, "share_on_the_guest": 0.0, "share_within_3.2_A": 0.01}, {"eV": 4.44, "filling": 0.0, "share_on_the_guest": 0.0, "share_within_3.2_A": 0.02}, {"eV": 4.48, "filling": 0.0, "share_on_the_guest": 0.0, "share_within_3.2_A": 0.02}], "segregation_energy_eV": -0.28}}], "lowest_form": {"segregation_energy_eV": {"r²SCAN": -2.0, "HSE06": -2.13, "DD-PBE0": -2.11, "PBEsol": -1.59}, "agreement": "The methods agree on the sign. In r²SCAN, HSE06, DD-PBE0 and PBEsol the boundary binds the guest. They span 0.54 eV, or 25% of the largest."}, "cohesion": {"method": "The cell is parted at a cut whose work is within 3% of the least that was found for the clean boundary, by 13 Å of vacuum, with a dipole correction, and relaxed. The change in the work of separation is the guest's energy on the faces less that in its lowest form at the boundary (Rice and Wang's measure), so a positive one strengthens it and a negative one embrittles it. This is ideal brittle parting, with no plasticity, and it matters only as far as the guest gathers there. r²SCAN relaxed 5 of the potential's forms on the faces.", "lab_check": "Too few measurements could be compared to pass or fail our changes to cohesion in oxides. r²SCAN had the wrong sign for the only guest with a value, which loose tests find to strengthen Al₂O₃'s boundaries.", "with_the_guest_in_its_lowest_form_on_or_just_under_either_face": {"form": "in place of Hf, 1.2 Å beneath the outermost plane of a face that ends in O, though open to the vacuum", "r²SCAN": {"site_without_the_guest": {"neighbours": "5 O at a mean 2.10 Å"}, "guest_off_that_site_A": 0.52, "guest_to_neighbours_A": {"O": [1.62, 1.63, 1.72, 1.73]}, "largest_move_of_the_host_A": 0.89, "guest_Bader_charge_e": 3.28, "levels": [{"eV": 4.11, "filling": 0.0, "share_on_the_guest": 0.0, "share_within_3.2_A": 0.03}, {"eV": 4.21, "filling": 0.0, "share_on_the_guest": 0.0, "share_within_3.2_A": 0.06}, {"eV": 4.28, "filling": 0.0, "share_on_the_guest": 0.0, "share_within_3.2_A": 0.02}, {"eV": 4.35, "filling": 0.0, "share_on_the_guest": 0.0, "share_within_3.2_A": 0.03}], "segregation_energy_eV": -2.33}, "HSE06": {"levels": [{"eV": 5.02, "filling": 0.0, "share_on_the_guest": 0.0, "share_within_3.2_A": 0.1}, {"eV": 5.11, "filling": 0.0, "share_on_the_guest": 0.0, "share_within_3.2_A": 0.03}, {"eV": 5.29, "filling": 0.0, "share_on_the_guest": 0.0, "share_within_3.2_A": 0.04}, {"eV": 5.35, "filling": 0.0, "share_on_the_guest": 0.0, "share_within_3.2_A": 0.03}]}, "change_in_work_of_separation_eV_per_guest": {"r²SCAN": -0.33, "HSE06": -0.15, "DD-PBE0": -0.15, "PBEsol": -0.46}, "at_this_coverage": {"r²SCAN": {"J_m2": -0.05, "percent_of_the_clean_work": -1.5}}, "agreement": "The methods agree on the sign. In r²SCAN, HSE06, DD-PBE0 and PBEsol it lowers the work of separation of the boundary. They span 0.31 eV, or 67% of the largest."}, "with_the_guest_left_where_that_cut_finds_it": "That cut misses the guest, which stays 2.5 Å under a face."}, "structure": {"about": "The lowest form at the boundary, relaxed in r²SCAN, in Å, from the guest outwards. The boundary is normal to z.", "cell": [[9.356, -7.357, 0.0], [5.985, 7.357, 0.0], [-0.022, 0.17, 32.833]], "atoms": "Si 0.00 0.00 0.00; O -0.77 1.45 -0.01; O 0.93 -0.27 -1.33; O 0.94 -0.25 1.33; O -1.05 -1.30 0.00; O -1.53 0.33 2.14; O -1.55 0.30 -2.14; O 1.61 -2.43 0.03; O 1.87 2.39 0.01; Hf 0.16 0.31 3.31; Hf 0.13 0.27 -3.33; Hf -0.24 -3.38 -0.05; Hf -2.00 2.26 1.73; Hf -2.49 -1.54 1.88; Hf -2.03 2.23 -1.75; Hf 2.52 -1.59 -1.82; Hf 2.55 -1.57 1.81; Hf -2.52 -1.55 -1.91; O 1.38 1.83 -2.86; O 1.42 1.86 2.86; O -3.21 2.32 0.00; O -3.28 -2.30 0.00; O -0.91 -1.67 3.55; O -1.32 -3.41 1.70; O -0.93 -1.69 -3.56; O -0.45 3.75 1.54; O -1.40 -3.43 -1.74; O -0.51 3.75 -1.56; O 3.68 0.37 -1.83; O 3.87 -1.46 -0.01; O 1.25 -3.16 -2.37; O 3.70 0.40 1.83; O 1.79 -0.87 -3.72; O 1.82 -0.83 3.72; O 1.36 -3.15 2.47; Hf 0.88 4.13 -0.05; Hf 3.04 2.37 -1.78; Hf 3.07 2.40 1.75; O -4.08 -0.34 1.46; O -4.11 -0.36 -1.46; O -0.99 2.24 -3.72; O -0.95 2.27 3.71; O 4.34 2.17 -0.02; Hf 4.98 0.25 0.00; O -3.74 1.85 2.84; O -3.78 1.83 -2.83; O 0.95 -5.05 0.01; O 2.04 4.18 -2.22; Hf 0.55 3.66 -3.60; Hf -0.27 -3.66 3.63; O -3.36 -0.95 3.81; Hf 0.59 3.70 3.57; O -3.39 -0.98 -3.82; Hf -0.31 -3.69 -3.65; O 2.13 4.20 2.28; Hf -5.29 0.26 0.00; O -0.52 0.28 5.31; O -0.54 0.25 -5.32; O 3.72 -3.43 -1.73; O 3.80 -3.43 1.70; O -2.85 4.13 2.45; O -2.93 4.12 -2.39; O -2.68 4.95 0.02; O 4.17 -1.65 -3.48; O 4.19 -1.63 3.47; Hf 2.20 -4.94 1.76; Hf 2.17 -4.97 -1.78; Hf -2.09 -1.20 5.36; O -0.36 5.89 0.00; Hf -2.11 -1.25 -5.39; Hf 4.89 -3.37 -0.04; Hf -4.95 0.27 3.29; O 4.10 2.22 -3.70; Hf -4.98 0.24 -3.30; O 4.14 2.26 3.69; O 0.51 -5.48 2.83; O 0.47 -5.51 -2.82; Hf -1.70 5.68 -1.83; Hf -1.69 5.70 1.82; Hf 5.26 0.24 -3.31; Hf 3.02 -1.19 5.32; Hf 5.29 0.28 3.29; Hf 3.00 -1.24 -5.35; O -5.89 2.18 -0.02; O 6.14 -0.37 -1.47; O 1.80 3.24 -5.14; O 6.16 -0.34 1.47; Hf -1.64 2.19 5.73; Hf -1.66 2.16 -5.75; O 1.84 3.31 5.13; O 2.22 0.64 6.10; O -1.41 -3.22 5.53; O 2.22 0.59 -6.16; O -1.43 -3.27 -5.52; O -0.12 5.65 -3.41; O -0.10 5.68 3.41; O 0.96 -4.10 5.17; O 0.93 -4.17 -5.17; O 1.32 -1.78 -6.39; O -6.52 0.42 1.84; O -2.89 0.63 6.11; O -6.54 0.39 -1.83; O 1.37 -1.73 6.45; O -2.89 0.59 -6.18; Hf -4.50 3.70 3.61; Hf -4.54 3.67 -3.63; O -0.55 4.11 -5.49; O -0.53 4.16 5.50; O -3.32 3.20 -5.17; O -3.28 3.27 5.17; O 4.58 0.25 -5.31; O 4.60 0.28 5.30; Hf 3.47 2.20 5.72; Hf 3.45 2.16 -5.75; O 3.27 -5.11 3.70; O 3.23 -5.15 -3.70; Hf 0.60 0.09 7.25; Hf 0.57 0.02 -7.26; O 3.71 -3.20 5.49; O 3.68 -3.25 -5.48; O -0.08 2.06 -7.20; O -0.07 2.12 7.19; O -0.96 -1.37 7.38; O -1.00 -1.45 -7.37; O -3.77 -1.79 -6.47; Hf 0.16 -3.28 6.97; O -3.71 -1.74 6.53; O -5.63 0.25 5.30; Hf 0.14 -3.34 -6.99; O -5.65 0.21 -5.30; O 6.90 -0.88 -3.79; O 6.91 -0.86 3.79; Hf 1.00 4.02 -6.98; Hf 1.03 4.08 6.95; Hf 2.61 -5.17 5.72; Hf 2.59 -5.21 -5.75; Hf -1.25 6.11 -5.37; Hf -1.23 6.15 5.34; O -2.44 2.98 7.55; O -2.40 3.02 -7.55; O 2.67 2.96 7.54; Hf -4.52 0.08 7.26; O 4.10 -1.45 -7.36; O 2.70 2.99 -7.55; O 4.14 -1.37 7.37; Hf -4.55 0.01 -7.27; O 1.85 -4.33 -7.55; O 1.82 -4.37 7.55; O -0.95 -5.25 7.20; O -0.95 -5.30 -7.20; O -2.92 5.57 -6.43; O 1.75 -0.53 -8.82; O 1.83 -0.32 8.82; Hf -4.12 4.02 -6.98; Hf -4.09 4.08 6.96; O -2.86 5.62 6.49; O -5.19 2.06 -7.19; O -5.19 2.11 7.18; O -0.55 0.46 -9.15; O 1.36 -6.73 6.13; Hf 5.67 0.02 -7.27; O -0.53 0.56 9.19; Hf 5.70 0.09 7.26; O 1.37 -6.77 -6.20; O -3.28 -0.30 8.83; O -0.13 5.91 -7.37; O -3.36 -0.51 -8.83; O -0.09 5.99 7.38; Hf -1.20 2.58 9.10; Hf -1.21 2.49 -9.13; O -0.51 -3.32 9.00; O -0.52 -3.39 -9.01; Hf -1.64 -1.40 9.40; Hf -1.64 -1.49 -9.41; O 0.35 3.97 -9.01; O 0.37 4.04 9.00; Hf 3.48 -1.40 9.39; Hf 3.47 -1.49 -9.40; O 4.55 0.46 -9.15; Hf 3.91 2.58 9.09; Hf 3.90 2.49 -9.13; O 4.58 0.55 9.19; O 2.17 1.94 -10.08; O 2.25 -2.95 9.85; O 4.61 -3.32 8.99; O 4.60 -3.39 -9.01; O -2.87 -2.95 9.84; O -2.94 1.95 -10.08; O 2.28 2.03 10.24; Hf 1.01 0.36 -10.65; Hf 1.04 0.48 10.64; Hf 3.05 -4.78 9.10; O 2.31 -3.05 -10.04; O -5.67 0.46 -9.15; Hf 3.04 -4.87 -9.13; O -5.65 0.56 9.19; O -2.83 2.04 10.25; O -2.81 -3.05 -10.03; O -0.08 -1.47 10.87; O -1.99 4.41 9.85; O -0.07 -1.61 -10.90; O -1.94 4.31 -10.04; Hf -0.77 5.87 -9.40; Hf -0.77 5.96 9.40; O 6.86 -0.53 -8.83; O 6.94 -0.31 8.82; O -0.14 2.23 -11.07; O -0.10 2.42 11.07; O -2.33 -0.51 -11.16; Hf -4.07 0.49 10.65; Hf -4.11 0.36 -10.65; O 2.78 -0.51 -11.15; O 1.30 -5.41 -10.08; Hf 0.60 -3.49 10.97; O -2.46 -0.65 11.24; O 2.66 -0.65 11.23; Hf 0.59 -3.65 -11.02; O 1.41 -5.32 10.25; Hf 1.46 3.71 -11.02; Hf 1.47 3.87 10.96; O 5.04 -1.47 10.87; O 5.04 -1.61 -10.90; O -5.19 -1.47 10.87; O -0.97 -4.94 11.06; O -5.19 -1.61 -10.90; Hf -3.64 3.87 10.97; Hf -3.65 3.71 -11.02; O -1.01 -5.13 -11.07; Hf 6.12 0.36 -10.65; Hf 6.15 0.48 10.64; O -5.25 2.23 -11.07; O -5.21 2.42 11.07; O 0.40 0.45 12.66; O 0.37 0.30 -12.70; Hf -1.24 -1.23 -12.73; Hf -1.16 -0.99 12.76; O -1.46 6.86 -11.15; O -1.59 6.71 11.24; O -2.53 3.07 -12.60; O 2.58 3.08 -12.60; O -0.54 -3.04 12.87; O 1.83 -3.77 12.57; O -2.41 3.59 12.57; O -0.59 -3.26 -12.87; Hf -0.76 2.16 -13.12; Hf -0.77 2.42 13.07; O 2.71 3.59 12.57; Hf 3.87 -1.23 -12.72; Hf 3.95 -0.99 12.76; O 1.71 -4.29 -12.60; O 0.28 4.09 -12.87; O -4.72 0.45 12.66; O -4.75 0.30 -12.70; O 0.33 4.32 12.87; O -1.99 0.85 13.45; O 2.01 -1.77 -13.40; O 5.51 0.45 12.66; O 3.12 0.85 13.45; O 5.48 0.30 -12.70; O -3.10 -1.77 -13.40; O -1.92 0.53 -13.75; Hf 4.34 2.42 13.07; Hf 4.35 2.16 -13.11; O 4.58 -3.04 12.87; O 4.52 -3.26 -12.87; O 3.19 0.53 -13.74; Hf -0.37 6.13 -12.73; Hf -6.28 -0.99 12.76; Hf 3.47 -4.94 13.07; O 2.50 -1.53 14.22; Hf 3.48 -5.20 -13.12; O -2.61 -1.53 14.22; O 0.01 -1.21 14.59; O -2.23 5.58 -13.40; Hf 1.48 -0.06 -14.63; O 0.77 2.27 14.53; O -0.28 -1.46 -14.66; Hf 1.54 0.30 14.66; O 0.78 2.05 -14.62; Hf 0.99 -3.11 14.42; Hf 1.03 -3.27 -14.43; Hf -3.63 -0.06 -14.63; Hf -3.57 0.30 14.66; O 2.25 -6.50 13.45; Hf 1.90 4.09 -14.43; Hf 1.86 4.25 14.42; Hf -3.22 4.09 -14.43; O -4.34 2.27 14.54; O -1.60 2.98 -14.97; O -1.63 3.18 14.95; Hf -3.25 4.25 14.43; O -4.33 2.05 -14.62; O -0.10 -5.08 14.53; O -7.03 0.53 -13.75; O -1.74 5.83 14.23; O 4.84 -1.45 -14.65; O -5.10 -1.21 14.59; O 5.12 -1.21 14.59; O -0.09 -5.31 -14.62; O 3.52 2.98 -14.96; O 3.48 3.18 14.95; O -5.39 -1.46 -14.66; O 2.61 -4.18 14.95; O 2.64 -4.37 -14.96; Hf 6.59 -0.06 -14.63; O 2.10 -1.80 -15.86; Hf 6.65 0.30 14.66; O -3.02 -1.80 -15.86; O -2.20 0.67 16.22; O 0.30 0.46 16.41; Hf -1.16 -1.19 16.35; O 2.91 0.67 16.22; Hf -0.46 2.21 -16.41; O -0.15 -3.19 16.33; Hf 3.95 -1.19 16.35; O 0.72 4.17 16.33; O -2.15 5.55 -15.86; O -4.81 0.45 16.41; Hf 4.65 2.21 -16.41; O 5.42 0.46 16.41; O 4.96 -3.19 16.33; Hf -5.58 2.21 -16.41; Hf -0.29 6.17 16.35; O 2.04 -6.69 16.22"}, "run_times": ["relaxations with the learned potential PET-MAD, which propose the guest's sites, 3 runs (240 to 324 atoms): 733 to 1,679 s each on 16 vCPUs (AMD EPYC, Intel Xeon).", "r²SCAN relaxation, 16 runs (240 to 324 atoms): 183 to 1,104 s each on 16 vCPUs (AMD EPYC, Intel Xeon, Intel Xeon 6975P-C).", "r²SCAN single point, with a search for lower electronic states, in the DFT code (240 atoms): 31 s on one H200.", "r²SCAN single point, with a search for lower electronic states, in the DFT code (240 atoms): 911 s on 16 vCPUs (Intel Xeon).", "r²SCAN band edges of the perfect crystal (12 atoms): 5 s on 16 vCPUs (AMD EPYC).", "HSE06 stresses of the perfect crystal, for its lattice, in the DFT code (12 atoms): 42 s on 16 vCPUs (AMD EPYC).", "HSE06 single point, with a search for lower electronic states, in the DFT code, 6 runs (240 to 324 atoms): 82 to 239 s each on one H100.", "HSE06 single point, with a search for lower electronic states, in the DFT code (240 atoms): 90 s on one H200.", "HSE06 band edges of the perfect crystal (12 atoms): 14 s on 16 vCPUs (AMD EPYC).", "r²SCAN electronic permittivity of the perfect crystal (12 atoms): 29 s on 16 vCPUs (AMD EPYC).", "DD-PBE0 stresses of the perfect crystal, for its lattice, in the DFT code (12 atoms): 34 s on 16 vCPUs (AMD EPYC).", "DD-PBE0 single point, with a search for lower electronic states, in the DFT code, 6 runs (240 to 324 atoms): 95 to 327 s each on one H100.", "DD-PBE0 single point, with a search for lower electronic states, in the DFT code (240 atoms): 104 s on one H200.", "DD-PBE0 band edges of the perfect crystal (12 atoms): 16 s on 16 vCPUs (AMD EPYC).", "PBEsol stresses of the perfect crystal, for its lattice, in the DFT code (12 atoms): 10 s on 16 vCPUs (AMD EPYC).", "PBEsol single point, with a search for lower electronic states, in the DFT code, 5 runs (240 to 324 atoms): 17 to 41 s each on one H100.", "PBEsol single point, with a search for lower electronic states, in the DFT code (240 atoms): 18 s on one H200.", "PBEsol band edges of the perfect crystal (12 atoms): 4 s on 16 vCPUs (AMD EPYC).", "r²SCAN relaxation, 14 runs (324 atoms): 390 to 1,372 s each on 32 vCPUs (AMD EPYC, Intel Xeon).", "r²SCAN single point, with a search for lower electronic states, in the DFT code (324 atoms): 1,650 s on 32 vCPUs (AMD EPYC 9755).", "r²SCAN relaxation, 17 runs (324 atoms): 26 to 54 s each on one H100.", "r²SCAN single point, with a search for lower electronic states, in the DFT code, 8 runs (324 atoms): 49 to 74 s each on one H100.", "PBEsol single point, with a search for lower electronic states, in the DFT code (324 atoms): 905 s on 32 vCPUs (AMD EPYC)."]}